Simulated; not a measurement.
{"formula": "C30H36Br2N2O4", "space_group": "P-1", "property": "orbital make-up of the electronic states", "method": {"name": "r²SCAN+rVV10, with Löwdin's projections of the states", "program": "our DFT code", "known_error": "In our tests on 61 crystals, our DFT code and VASP agreed within 0.05 eV on a centre and 1 point on a share nine times in ten, but another choice of orbitals often changes a share by 10 to 60% of itself, and typically moves a centre by 0.1 eV, or by 0.3 for an early metal's d and 0.7 for a metal's p."}, "notes": ["Our DFT code projects the states on free atoms' orbitals, made orthogonal by Löwdin's method, and our own script averages over energy, so counts and shares are approximate.", "A shell's centre is the mean energy of the middle 80% of its filled states, over all its element's atoms, and its marks are the means around their 10% and 90% points. Its count includes its share of the bonds, so a formally empty shell has one too.", "Energies are from the valence-band top, and states are counted down to −12 eV. A shell may have gaps between its marks, so its centre is a mean and needn't be a level. Weight in a distant band can pull a mark far out, and the centre too.", "The shares of the highest filled and the lowest empty state are means over any states that are degenerate with them. Those within 0.3 eV can differ, since a flatter band nearby can outweigh that state.", "The rest of the states lies in shells that aren't named, such as most elements' outer s, or in no orbital, as between the atoms.", "These states are calculated without spin–orbit coupling, which would split Br 4p."], "caution": "Some of these results are doubtful; see the notes after them.", "values": {"filled_shells": {"C 2p": {"electrons_per_atom": 2.8, "centre_eV": -4.36, "lower_mark_eV": -8.8, "upper_mark_eV": -1.4}, "H 1s": {"electrons_per_atom": 0.7, "centre_eV": -4.17, "lower_mark_eV": -9.1, "upper_mark_eV": -1.6}, "O 2p": {"electrons_per_atom": 4.6, "centre_eV": -2.98, "lower_mark_eV": -6.3, "upper_mark_eV": -0.4}, "N 2p": {"electrons_per_atom": 3.3, "centre_eV": -5.36, "lower_mark_eV": -10.9, "upper_mark_eV": -0.7}, "Br 4p": {"electrons_per_atom": 5.0, "centre_eV": -2.09, "lower_mark_eV": -5.3, "upper_mark_eV": -0.3}}, "shares_within_0.3_eV_of_the_valence_band_top_percent": {"O 2p": 44, "Br 4p": 27, "C 2p": 23, "N 2p": 4, "the rest": 2}, "shares_within_0.3_eV_of_the_conduction_band_bottom_percent": {"C 2p": 72, "O 2p": 22, "Br 4p": 4, "the rest": 2}, "shares_of_the_highest_filled_state_percent": {"C 2p": 57, "Br 4p": 27, "O 2p": 14, "N 2p": 1, "the rest": 1}, "shares_of_the_lowest_empty_state_percent": {"C 2p": 71, "O 2p": 22, "Br 4p": 4, "the rest": 2}}, "structure": {"cell": {"a": 4.519, "b": 8.245, "c": 18.203, "alpha": 86.94, "beta": 85, "gamma": 89.33}, "sites": [["C", "2i", 0.0407, 0.0674, 0.4756], ["C", "2i", 0.0559, 0.6438, 0.5666], ["C", "2i", 0.1162, 0.7857, 0.515], ["C", "2i", 0.1523, 0.4622, 0.253], ["C", "2i", 0.168, 0.5907, 0.1226], ["C", "2i", 0.196, 0.7188, 0.9918], ["C", "2i", 0.2342, 0.8443, 0.8607], ["C", "2i", 0.2466, 0.6074, 0.2014], ["C", "2i", 0.2539, 0.4819, 0.3294], ["C", "2i", 0.2707, 0.0554, 0.4179], ["C", "2i", 0.2672, 0.7355, 0.0713], ["C", "2i", 0.3091, 0.8599, 0.9399], ["C", "2i", 0.3364, 0.7725, 0.4583], ["C", "2i", 0.356, 0.2029, 0.3712], ["C", "2i", 0.4098, 0.9055, 0.4092], ["H", "2i", 0.0452, 0.2926, 0.0099], ["H", "2i", -0.0062, 0.8452, 0.8569], ["H", "2i", 0.0726, 0.4254, 0.8777], ["H", "2i", 0.089, 0.5524, 0.7431], ["H", "2i", 0.1455, 0.7191, 0.2229], ["H", "2i", 0.1454, 0.5865, 0.3544], ["H", "2i", 0.1632, 0.8467, 0.0925], ["H", "2i", 0.2176, 0.974, 0.9608], ["H", "2i", 0.2485, 0.3508, 0.2307], ["H", "2i", 0.2702, 0.4792, 0.1014], ["H", "2i", 0.292, 0.6047, 0.9718], ["H", "2i", 0.3201, 0.7303, 0.8388], ["H", "2i", 0.3286, 0.9429, 0.8238], ["H", "2i", 0.4552, 0.6584, 0.4527], ["H", "2i", 0.4875, 0.6241, 0.2012], ["H", "2i", 0.4935, 0.4974, 0.3268], ["H", "2i", 0.4496, 0.1313, 0.0586], ["H", "2i", 0.5076, 0.7518, 0.0726], ["O", "2i", 0.2044, 0.5194, 0.5629], ["O", "2i", 0.4268, 0.7915, 0.6735], ["N", "2i", 0.1798, 0.3414, 0.3804], ["Br", "2i", 0.3036, 0.1389, 0.6691]], "relaxed_in": "r²SCAN+rVV10", "starting_structure": "a measured one from the Crystallography Open Database"}, "ground_state": {"method": "r²SCAN+rVV10", "program": "our DFT code", "energy_above_hull_meV_per_atom": 159, "magnetic_order": "none"}, "notes_on_the_results": {"notes": ["What a shell has below the lowest energy that is counted, as in the 2s bands of N, O and F, is left out, so its count can be short. That limit may run through a band here, so the marks and centres of N 2p may depend on it.", "The remaining notes are on the crystal's structure and ground state.", "In our tests on crystals of molecules, so narrow a gap in r²SCAN+rVV10 was typically 25 to 40% narrower than HSE06's, which may itself be too narrow."]}, "run_times": {"this_property": ["Our DFT code, r²SCAN+rVV10 single point with density of states (74 atoms, 54 k-points, 252-point k-mesh for the density of states): 2.2 min on 16 vCPUs (AMD EPYC)."]}}